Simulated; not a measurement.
{"formula": "FeBO3", "space_group": "R-3c", "property": "the gap and the moments in a hybrid functional", "method": {"name": "a hybrid functional, starting from the crystal as relaxed in r²SCAN+U (U = 2.5 eV on Fe)", "program": "dft", "settings": {"hybrid": "PBE0"}, "run_in": "PBE0", "as_run": ["The DFT code calculated the crystal as relaxed in r²SCAN+U, with no atom moved and in its magnetic order, in PBE0, which has 25% exact exchange at every range, with the rest of exchange and correlation from PBE."], "in_general": "Bands and any moments are made self-consistent in the hybrid from the ground state's magnetic order, with atoms held and without spin–orbit coupling. The less a crystal screens, the more exact exchange it needs. In our tests against 125 nonmagnetic solids' measured gaps, HSE06 was mostly nearer where PBE0 gave under 5 eV, which averaged 0.5 too wide. PBE0 was nearer above. Beyond 6.5 eV both fell short. The DFT code gives the levels and the moments, and our own scripts find the band edges among them."}, "notes": ["The DFT code calculated the crystal as relaxed in r²SCAN+U, with no atom moved and in its magnetic order, in PBE0, which has 25% exact exchange at every range, with the rest of exchange and correlation from PBE."], "values": {"band_gap_by_PBE0_in_eV": 4.44}, "structure": {"cell": {"a": 4.633, "c": 14.535}, "sites": [["Fe", "6b", 0, 0, 0], ["B", "6a", 0, 0, 0.25], ["O", "18e", 0.2972, 0, 0.25]], "relaxed_in": "r²SCAN+U (U = 2.5 eV on Fe)", "starting_structure": "a measured one from the Crystallography Open Database"}, "notes_on_the_results": {"notes": ["Band gap (PBE0): 4.44 eV, direct, at the zone-boundary point k = (0.5, 0, 0.5). r²SCAN+U's own gap is 2.63 eV, and direct. Here k is in the reciprocal axes of the conventional cell.", "Moments in PBE0: Fe 4.10 (4.05 before) μB, with a net moment of 0.00 μB per formula unit."]}, "run_times": {"this_calculation": ["PBE0 single point with band energies (10 atoms, 108 k-points, bands at 4 k-points, spin-polarised): 27 s on 16 vCPUs (Intel Xeon)."]}}